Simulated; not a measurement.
{"formula": "AgBiSe2", "space_group": "R-3m", "property": "surface energy and band edges", "of": {"face": "(0 0 0 1)", "termination": "half a plane of Ag, with Se at 1.57 Å beneath it as cut"}, "method": {"name": "r²SCAN on a slab, with HSE06 for the band edges that are marked so", "program": "dft", "known_error": "In our tests on ten faces, ionisation energies were on average 0.4 eV off in HSE06 and 0.8 in r²SCAN, and up to 1.1 and 1.7 too low (MgO), and seven faces' affinities 0.3 and 0.4 eV off on average, and up to 0.9 and 1.2; the surface energy is untested."}, "notes": ["The cut leaves half of one plane on each side, and a face that ends in a whole plane can have very different values.", "The cut breaks 19.9 Ag–Se (2.88 Å) bonds per nm², for the two new faces together.", "The slab is bare and stoichiometric. A learned potential (PET-OMat) chose its cut and starting positions, from which r²SCAN relaxed it, with its middle held. A reconstruction may have been missed.", "The remaining notes are on the crystal's structure and ground state.", "A measured crystal that otherwise matches it is reported with a distortion to a lower symmetry, which the calculated one lacks.", "r²SCAN puts Cu's and Ag's filled d levels too high, so such a compound's gap is typically 0.6 to 1.1 eV too narrow, and can close.", "With spin–orbit coupling a gap in r²SCAN is usually too narrow, so it needn't be nearer the real one than the gap without."], "caution": "The crystal's structure or ground state is in some doubt; see the notes after the results.", "values": {"surface_energy_J_per_m2": 0.39, "ionisation_energy_eV": 4.79, "electron_affinity_eV": 4.29, "ionisation_energy_hse06_eV": 4.98, "electron_affinity_hse06_eV": 4.26, "gap_at_face_eV": 0.49, "tensile_surface_stress_averaged_over_directions_N_per_m": -0.6, "outer_atoms_move_out_from_slab_middle_A": {"Ag": -0.89}}, "structure": {"cell": {"a": 4.172, "c": 19.783}, "sites": [["Ag", "3a", 0, 0, 0], ["Bi", "3b", 0, 0, 0.5], ["Se", "6c", 0, 0, 0.2538]], "relaxed_in": "r²SCAN", "starting_structure": "a calculated one from the Materials Project", "slab": {"atoms": 24, "thickness_A": 19.8, "surface_cell": {"a": 4.17, "b": 7.23, "gamma": 90.0}}}, "ground_state": {"method": "r²SCAN", "program": "dft", "energy_above_hull_meV_per_atom": 0, "magnetic_order": "none"}, "notes_on_the_results": {"notes": ["The values leave out spin–orbit coupling, which takes the crystal's gap from 0.49 to 0.22 eV, and can move both band edges.", "The remaining notes are on the crystal's structure and ground state.", "Learned potentials relaxed some other structures of this formula and put them higher, and DFT didn't calculate them, so one may still be lower."]}, "run_times": {"this_property": ["The learned potential PET-OMat, first guess at the structure, which DFT may not use (4 atoms): 9 s on 4 vCPUs (Intel Xeon).", "The learned potential PET-OMat, screening and relaxations of candidate slabs, 3 runs (at most 128 atoms): from 30 s (1 face) to 4.6 min (13 faces) on 16 vCPUs, summing to 6.0 min.", "r²SCAN relaxation in a fixed cell, 8 runs (cell with vacuum): from 16 s (20 atoms, 18 k-points, 6 steps) to 94 s (48 atoms, 12 k-points, 9 steps) on 16 vCPUs (AMD EPYC), summing to 6.5 min.", "r²SCAN single point, 9 runs: from 18 s (4 atoms, 336 k-points) to 53 s (32 atoms, 8 k-points, cell with vacuum) on 4 vCPUs (AMD EPYC), summing to 4.1 min.", "r²SCAN single point, 10 runs: from 15 s (32 atoms, 6 k-points, cell with vacuum) to 4.0 min (48 atoms, 56 k-points, cell with vacuum) on 16 vCPUs (AMD EPYC), summing to 8.8 min.", "r²SCAN single point with band energies, 4 runs (cell with vacuum): from 32 s (24 atoms, 28 k-points, bands at 26 k-points) to 86 s (48 atoms, 16 k-points, bands at 20 k-points) on 16 vCPUs (AMD EPYC), summing to 4.0 min.", "r²SCAN single point with band energies (4 atoms, 196 k-points, bands at 1 k-point): 6 s on 4 vCPUs (AMD EPYC).", "HSE06 single point with band energies (4 atoms, 196 k-points, bands at 7 k-points): 23 s on 16 vCPUs (AMD EPYC).", "HSE06 single point, 5 runs: from 22 s (4 atoms, 196 k-points) to 2.6 h (32 atoms, 8 k-points, cell with vacuum) on 16 vCPUs (AMD EPYC), summing to 4.5 h.", "Together these used 79 vCPU-hours.", "These runs were for 5 cuts of its faces together."]}}